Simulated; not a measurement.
{"formula": "Ba2YScS5", "space_group": "Cmc2_1", "property": "refractive index and optical absorption", "method": {"name": "r²SCAN+rVV10 by independent particles, moved to HSE06's gap, without excitons, local fields, phonons or spin–orbit coupling", "program": "dft", "known_error": "In our tests on 54 crystals with direct gaps over 1.2 eV, it missed the refractive index measured below the gap by 3% on average, while Abbe numbers were about a quarter too high, and absorption near the edge was often only half the measured."}, "notes": ["The onsets share the error of HSE06's gap. In our tests on 150 semiconductors to which it gave 1 to 4 eV, HSE06 missed the measured gap by 0.3 eV on average, and was up to about 1 eV too narrow in ionic ones.", "The remaining notes are on the crystal's structure and ground state.", "The gap in r²SCAN+rVV10 is typically 20 to 30% too narrow, by our tests."], "values": {"refractive_index_at_long_wavelengths": 2.33, "electronic_permittivity": 5.42, "refractive_index_at_589_nm": 2.46, "refractive_index_at_589_nm_by_polarisation": {"along a": 2.45, "along b": 2.5, "along c": 2.43}, "birefringence_at_long_wavelengths": 0.05, "birefringence_at_589_nm": 0.063, "abbe_number": 13, "onset_of_direct_absorption_at_1_per_μm_eV": 3.36, "onset_above_band_gap_eV": 0.63, "onset_of_direct_absorption_at_10_per_μm_eV": 3.65, "direct_absorption_at_589_nm_per_μm": 0, "efficiency_of_an_ideal_solar_cell_0.5_μm_thick_by_direct_absorption_percent": 2.2}, "structure": {"cell": {"a": 4.187, "b": 17.012, "c": 13.14}, "sites": [["Ba", "4a", 0, 0.1066, 0], ["Ba", "4a", 0, 0.1425, 0.3844], ["Y", "4a", 0, 0.2121, 0.673], ["Sc", "4a", 0, 0.4736, 0.2348], ["S", "4a", 0, 0.0517, 0.64], ["S", "4a", 0, 0.2832, 0.0375], ["S", "4a", 0, 0.3234, 0.3059], ["S", "4a", 0, 0.3726, 0.6905], ["S", "4a", 0, 0.4899, 0.9119]], "relaxed_in": "r²SCAN+rVV10", "starting_structure": "a calculated one from the Alexandria database"}, "ground_state": {"method": "r²SCAN+rVV10", "program": "dft", "energy_above_hull_meV_per_atom": 56, "magnetic_order": "none"}, "notes_on_the_results": {"notes": ["Every transition is moved up by 0.59 eV, which makes the least direct gap 2.97 eV, as in HSE06. The band gap in HSE06 is 2.73 eV, and without phonons nothing is absorbed between the two.", "The transition across r²SCAN+rVV10's least direct gap, at Γ, is weak: its Kane energy 2|p|²/m is 0.05 eV, as a mean over polarisations (0.00 along a, 0.00 along b and 0.15 along c). The first transition at that point whose mean Kane energy is 1 eV or more lies 0.97 eV higher.", "Direct absorption that is under 1 per μm, but can still matter in a thick piece, begins at the least direct gap of 2.97 eV.", "The polarisations' onsets lie close together: their spread, from where one reaches 1 per μm to where all do, is 0.03 eV.", "Up to 10 eV, the mean ε₂, smoothed, has peaks of 5.8 at 4.3 eV and 7.1 at 7.2 eV.", "Sunlight (AM1.5G) offers 3.7 mA/cm² above the band gap of 2.73 eV, of which a film 500 nm thick on a mirror, with no reflection at its front, absorbs 1.0 by direct transitions. With only the radiative loss of a perfect absorber with that gap, a film's efficiency would be 2.2%."]}, "run_times": {"this_property": ["HSE06 single point with band energies (18 atoms, 24 k-points, bands at 3 k-points): 59 s on 16 vCPUs (AMD EPYC).", "r²SCAN+rVV10 single point with independent-particle optics, 2 runs (18 atoms, 81 k-points): 31 s (1 k-point for the optics, 72 empty bands) and 6.2 min (125 empty bands) on 16 vCPUs (AMD EPYC).", "Together these used 2.1 vCPU-hours."]}}